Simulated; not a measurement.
{"formula": "Ag3PO4", "space_group": "P-43n", "property": "Pockels effect", "method": {"name": "r²SCAN perturbation theory for χ⁽²⁾, the Raman tensors, the Born charges and the vibrations at Γ, in a clamped cell at 0 K and at low optical frequency", "program": "The DFT code, with our own scripts for combining those by Veithen, Gonze and Ghosez's formula", "known_error": "In our tests of χ⁽²⁾, from which the electrons' part follows, on CdTe, ZnGeP₂, GaAs and ZnO, whose gaps in r²SCAN are under 1.5 eV, the largest entries were 1.2, 1.2, 1.35 and 3.2 times those measured with infrared light (ZnO's by Zu et al., arXiv:2304.14532), and a smaller entry was far rougher."}, "notes": ["The electrons' response keeps r²SCAN's own gap, which is about 0.6 eV on its k-mesh, though a mesh can miss the band edges. The electrons' part of r doesn't rest on the vibrations, and is given for its own best directions.", "The remaining notes are on the crystal's structure and ground state.", "A real form can lie above another if it is made at high pressure or temperature. DFT can also misrank two forms, as r²SCAN puts rutile above anatase, and hcp Co above bcc.", "r²SCAN puts Cu's and Ag's filled d levels too high, so such a compound's gap is typically 0.8 to 1.5 eV too narrow, and can close."], "caution": "Some of these results are doubtful; see the notes after them.", "structure": {"cell": {"a": 6.019}, "sites": [["Ag", "6c", 0.25, 0.5, 0], ["P", "2a", 0, 0, 0], ["O", "8e", 0.1488, 0.1488, 0.1488]], "relaxed_in": "r²SCAN", "starting_structure": "a measured one from the Crystallography Open Database"}, "values": {"largest_r_pm_per_V": null, "largest_n3r_pm_per_V": null, "largest_n3r_over_the_permittivity_along_the_field_pm_per_V": null, "largest_electrons_part_pm_per_V": 2.38, "refractive_index": 2.026}, "measured": ["Measured: refractive index 1.975 (powder, at 589 nm, grain immersion in index oils)."], "ground_state": {"method": "r²SCAN", "program": "dft", "energy_above_hull_meV_per_atom": 12, "magnetic_order": "none"}, "notes_on_the_results": {"notes": ["No r is given. A vibration at Γ is imaginary, at 30i cm⁻¹, so in r²SCAN the crystal would distort, unless zero-point motion or heat holds it. The ions' response is given only at a minimum. That vibration's kinetic energy is 85% Ag and 12% O. Moving the atoms along the vibration at 30i cm⁻¹ would lower the space group to R3c or Ccc2, or further, depending on how its components are combined.", "The k-points, the basis and the real-space grids leave an error of up to about 27% of the largest entry of χ⁽²⁾. That is the program's own bound, whose part from the k-points was 2 to 25 times the true error in our tests.", "The remaining notes are on the crystal's structure and ground state.", "The crystal lies 12 meV per atom above another structure of this formula, one built by analogy with a form of Ag₃VO₄, in space group C2/c."]}, "run_times": {"this_property": ["r²SCAN DFPT Raman tensors and χ⁽²⁾ with their ground state, 2 runs (16 atoms, 6×6×6 k-mesh for the field's response in a reduced basis): 3.5 min (5×5×5 k-mesh) and 8.4 min (4×4×4 k-mesh) on 16 vCPUs.", "r²SCAN DFPT Γ-point phonons, permittivity and Born charges with their ground state (16 atoms, 256 k-points, 256-point k-mesh for the field's response in a reduced basis): 8.2 min on 16 vCPUs (AMD EPYC).", "Together these used 5.4 vCPU-hours."]}}